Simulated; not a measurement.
{"formula": "BaCu3O4", "space_group": "Cmmm", "property": "effective masses", "method": {"name": "r²SCAN without spin–orbit coupling or phonons, as the bare bands' conductivity masses, averaged over each edge's carriers at 300 K", "program": "The DFT code and BoltzTraP2 26.3.1", "known_error": "We have no test on magnets, whose masses depend strongly on the functional."}, "notes": ["A carrier's mass is the harmonic mean over directions.", "The distance to the next band is the least at one k-point, among the states within 0.1 eV of the edge.", "The moments are held in their order, which a real crystal may have lost at 300 K. Another order, even of nearly the same energy, can halve or double a heavy mass.", "Values are capped at 50 mₑ. A heavier mass is only rough, and the interpolation's noise can make it far too light.", "The remaining notes are on the crystal's structure and ground state.", "r²SCAN can choose the wrong magnetic order, or give one to a crystal that really has none."], "caution": "Some of these results are doubtful; see the notes after them.", "values": {"electron_mass_mₑ": 1.1, "electron_masses_by_direction_mₑ": {"along a": 0.38, "along b": 4.9, "along c": "over 50"}, "electron_density_of_states_mass_mₑ": 6.0, "effective_density_of_conduction_states_at_300_K_per_cm3": 3.7e+20, "distance_to_the_next_conduction_band_of_its_spin_eV": 0.04, "hole_mass_mₑ": 1.1, "hole_masses_by_direction_mₑ": {"along a": 0.59, "along b": 1.1, "along c": "over 50"}, "hole_density_of_states_mass_mₑ": 3.8, "effective_density_of_valence_states_at_300_K_per_cm3": 1.9e+20, "distance_to_the_next_valence_band_of_its_spin_eV": 0.67}, "structure": {"cell": {"a": 5.508, "b": 10.973, "c": 3.955}, "sites": [["Ba", "2a", 0, 0, 0], ["Cu", "2c", 0.5, 0, 0.5], ["Cu", "4j", 0, 0.2472, 0.5], ["O", "8q", 0.2425, 0.3721, 0.5]], "relaxed_in": "r²SCAN", "starting_structure": "a calculated one from the Materials Project"}, "ground_state": {"method": "r²SCAN", "program": "dft", "energy_above_hull_meV_per_atom": 11, "magnetic_order": "antiferromagnetic"}, "notes_on_the_results": {"notes": ["Electrons: 0.38 mₑ along a, 4.89 along b and 320 along c, with a harmonic mean of 1.07. Their density-of-states mass, with all bands and valleys, is 5.96 mₑ. At the edge's own wavevector, the next band of its spin lies 0.31 eV higher. Among the states within 0.1 eV of the edge, that vertical distance falls to about 0.04 eV.", "Holes: 0.59 mₑ along a, 1.06 along b and 650 along c, with a harmonic mean of 1.14. Their density-of-states mass, with all bands and valleys, is 3.84 mₑ. At the edge's own wavevector, the next band of its spin lies 0.80 eV lower. Among the states within 0.1 eV of the edge, that vertical distance falls to about 0.67 eV.", "The gap of these bands, 0.58 eV, is well under HSE06's, 2.69, but HSE06 can overstate the gaps of such compounds, so either may be the nearer.", "The magnetic cell is twice as large as the crystal's primitive cell. That folds the bands, so the next band can be the same one, brought from another wavevector.", "The remaining notes are on the crystal's structure and ground state.", "Learned potentials relaxed some other structures of this formula and put them higher, and DFT didn't calculate them, so one may still be lower.", "Without a U, the gap in r²SCAN of a compound with moments on an open d shell can be several times too narrow."]}, "run_times": {"this_property": ["r²SCAN single point with band energies, 7 runs (16 atoms, 180 k-points, spin-polarised): from 23 s (bands at 1 k-point) to 79 s (bands at 257 k-points) on 16 vCPUs, summing to 5.6 min.", "BoltzTraP2, band interpolation and Boltzmann transport (16 atoms, 8 bands, 811 irreducible k-points): 24 s on 4 vCPUs (AMD EPYC).", "Together these used 91 vCPU-minutes."]}}